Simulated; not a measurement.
{"formula": "La2ZnZrO6", "space_group": "R-3", "property": "large polarons", "method": {"name": "r²SCAN, by Fröhlich's model and Feynman's solution of it, from the band masses, the Born charges and the vibrations at Γ", "program": "dft", "known_error": "In our tests on six simple semiconductors and halides, the electrons' coupling lay within 20% of the value that follows from measurements in five (listed by Devreese, arXiv:cond-mat/0004497) and was half of it in CuCl (whose measured phonon we took from memory), and holes, edges of d or f bands and compounds of Pb, Bi or Po weren't tested."}, "notes": ["The remaining notes are on the crystal's structure and ground state.", "The gap in r²SCAN is typically 20 to 30% too narrow, by our tests."], "caution": "Some of these results are doubtful; see the notes after them.", "values": {"electron_frohlich_coupling": null, "electron_polaron_binding_meV": null, "electron_polaron_mass_m_e": null, "hole_frohlich_coupling": null, "hole_polaron_binding_meV": null, "hole_polaron_mass_m_e": null, "mean_longitudinal_polar_phonon_meV": null}, "structure": {"cell": {"a": 5.782, "c": 13.79}, "sites": [["La", "6c", 0, 0, 0.2462], ["Zn", "3a", 0, 0, 0], ["Zr", "3b", 0, 0, 0.5], ["O", "18f", 0.0015, 0.4097, 0.2493]], "relaxed_in": "r²SCAN", "starting_structure": "a calculated one from the Alexandria database"}, "ground_state": {"method": "r²SCAN", "program": "dft", "energy_above_hull_meV_per_atom": 57, "magnetic_order": "none"}, "notes_on_the_results": {"notes": ["A vibration at Γ is imaginary, at 42i cm⁻¹, so the crystal would distort. That vibration's kinetic energy is 72% O and 28% La. The model can't be solved with that vibration. ε∞, which doesn't depend on the vibrations, is 4.69."]}, "run_times": {"this_property": ["r²SCAN DFPT Γ-point phonons, permittivity and Born charges with their ground state (10 atoms, 4×4×4 k-mesh, further k-points of its own for the field's response): 22 s on 16 vCPUs (Intel Xeon).", "r²SCAN single point with band energies (10 atoms, 4×4×4 k-mesh, bands at 189 k-points): 7 s on 16 vCPUs (Intel Xeon).", "Together these used 7.7 vCPU-minutes."]}}